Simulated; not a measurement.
{"formula": "Ca2Ni4Sn3Ge", "space_group": "P-4m2", "property": "plasma frequency and Fermi velocity", "method": {"name": "r²SCAN", "program": "The DFT code and BoltzTraP2 26.3.1", "known_error": "In our tests on 28 metals, its plasma frequencies missed the measured ones by 13% in the median and were mostly too high, most of all in the magnets Fe and FeSn, at 1.7 and 2.6 times the measured."}, "notes": ["BoltzTraP2 interpolated the bands from 276 irreducible k-points. The sums over the Fermi surface are at 300 K, without spin–orbit coupling. The plasma frequency is Drude's, unscreened. All electrons are taken to have one mean free path λ, which isn't calculated. Correlations that make electrons heavier are left out."], "structure": {"cell": {"a": 4.301, "c": 10.185}, "sites": [["Ca", "2g", 0, 0.5, 0.2513], ["Ni", "1a", 0, 0, 0], ["Ni", "1b", 0.5, 0.5, 0], ["Ni", "2g", 0, 0.5, 0.6222], ["Sn", "1c", 0.5, 0.5, 0.5], ["Sn", "2g", 0, 0.5, 0.8709], ["Ge", "1d", 0, 0, 0.5]], "relaxed_in": "r²SCAN", "starting_structure": "a calculated one from the Alexandria database"}, "values": {"plasma_frequency_eV": 4.71, "rms_fermi_velocity_1e5_m_per_s": 5.62, "resistivity_times_mean_free_path_1e-16_ohm_m2": 12.8, "lowest_plasma_frequency_eV": 3.38, "highest_plasma_frequency_eV": 5.25, "resistivity_times_mean_free_path_along_best_axis_1e-16_ohm_m2": 9.96, "resistivity_times_mean_free_path_along_worst_axis_1e-16_ohm_m2": 29.4}, "ground_state": {"method": "r²SCAN", "program": "dft", "energy_above_hull_meV_per_atom": 54, "magnetic_order": "none"}, "notes_on_the_results": {"notes": ["The plasma frequency is 5.25 eV in the ab plane and 3.38 along c, with a root mean square of 4.71. On their own k-mesh, these sums have 0.51 states per eV and atom at the Fermi level.", "The resistivity times λ is 9.96 × 10⁻¹⁶ Ω m² in the ab plane and 29.4 along c, with a harmonic mean of 12.8."]}, "run_times": {"this_property": ["r²SCAN single point with band energies (10 atoms, 256 k-points, bands at 50 k-points): 54 s on 4 vCPUs (Intel Xeon).", "r²SCAN single point with band energies, 4 runs (10 atoms, 256 k-points): from 22 s (bands at 126 k-points) to 49 s (bands at 320 k-points) on 16 vCPUs (Intel Xeon), summing to 2.8 min.", "BoltzTraP2, band interpolation and Boltzmann transport, 3 runs (10 atoms, 8 bands): from 4 s (50 irreducible k-points) to 5 s (276 irreducible k-points) on 4 vCPUs, summing to 14 s.", "Together these used 49 vCPU-minutes."]}}